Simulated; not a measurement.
{"formula": "Y2TiSnO7", "space_group": "Imma", "property": "effective masses", "method": {"name": "r²SCAN without spin–orbit coupling or phonons, as the bare bands' conductivity masses, averaged over each edge's carriers at 300 K", "program": "The DFT code and BoltzTraP2 26.3.1", "known_error": "In our tests against HSE06 with spin–orbit coupling, r²SCAN's mean masses were 8% off for the electrons of 12 semiconductors and 13% off for the holes of nine, which were mostly too light."}, "notes": ["A carrier's mass is the harmonic mean over directions.", "The distance to the next band is the least at one k-point, among the states within 0.1 eV of the edge.", "Coordinates of k are in the reciprocal axes of the conventional cell.", "The remaining notes are on the crystal's structure and ground state.", "In a wide-gap oxide of Ti, V, Nb, Ta, Mo or W, the gap in r²SCAN is typically 0 to 15% below the measured edge of absorption, by our tests."], "structure": {"cell": {"a": 7.226, "b": 7.263, "c": 10.255}, "sites": [["Y", "4a", 0, 0, 0], ["Y", "4c", 0.25, 0.25, 0.25], ["Ti", "4b", 0, 0, 0.5], ["Sn", "4d", 0.25, 0.25, 0.75], ["O", "4e", 0, 0.25, 0.1265], ["O", "4e", 0, 0.25, 0.4303], ["O", "4e", 0, 0.25, 0.8435], ["O", "16j", 0.2039, 0.0354, 0.6246]], "relaxed_in": "r²SCAN", "starting_structure": "a calculated one from the Materials Project"}, "values": {"electron_mass_mₑ": 2.3, "electron_masses_by_direction_mₑ": {"along b": 1.8, "along a": 2.2, "along c": 3.2}, "electron_density_of_states_mass_mₑ": 2.0, "effective_density_of_conduction_states_at_300_K_per_cm3": 7.3e+19, "conduction_bottom_at": "Γ", "distance_to_the_next_conduction_band_eV": 0.16, "hole_mass_mₑ": 1.3, "hole_masses_by_direction_mₑ": {"along c": 1.1, "along b": 1.2, "along a": 1.6}, "hole_density_of_states_mass_mₑ": 1.3, "effective_density_of_valence_states_at_300_K_per_cm3": 3.5e+19, "valence_top_at": "zone-boundary point k = (0, 0, 1)", "distance_to_the_next_valence_band_eV": 0.0}, "ground_state": {"method": "r²SCAN", "program": "dft", "energy_above_hull_meV_per_atom": 10, "magnetic_order": "none"}, "run_times": {"this_property": ["r²SCAN single point with band energies, 5 runs (22 atoms, 48 k-points): from 11 s (bands at 38 k-points) to 32 s (bands at 320 k-points) on 16 vCPUs (AMD EPYC), summing to 1.9 min.", "r²SCAN single point with band energies (22 atoms, 48 k-points, bands at 18 k-points): 13 s on 4 vCPUs (AMD EPYC).", "BoltzTraP2, band interpolation and Boltzmann transport (22 atoms, 8 bands, 511 irreducible k-points): 20 s on 4 vCPUs (AMD EPYC).", "Together these used 33 vCPU-minutes."]}}